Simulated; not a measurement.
{"formula": "HfZr2Ir3", "space_group": "Immm", "property": "orbital make-up of the electronic states", "method": {"name": "r²SCAN, with Löwdin's projections of the states", "program": "our DFT code", "known_error": "In our tests on 61 crystals, our DFT code and VASP agreed within 0.05 eV on a centre and 1 point on a share nine times in ten, but another choice of orbitals often changes a share by 10 to 60% of itself, and typically moves a centre by 0.1 eV, or by 0.3 for an early metal's d and 0.7 for a metal's p."}, "notes": ["Our DFT code projects the states on free atoms' orbitals, made orthogonal by Löwdin's method, and our own script averages over energy, so counts and shares are approximate.", "A shell's centre is the mean energy of the middle 80% of its filled states, over all its element's atoms, and its marks are the means around their 10% and 90% points. Its count includes its share of the bonds, so a formally empty shell has one too.", "Energies are from the Fermi level, and states are counted down to −12 eV, or −17 for Hf 5d and Zr 4d. A shell may have gaps between its marks, so its centre is a mean and needn't be a level. Weight in a distant band can pull a mark far out, and the centre too.", "Densities of states are of both spins, and are converged to about 5%, except beside narrow peaks and in dips. Those at the Fermi level are averaged over about 0.1 eV, so beside a steep edge they take in its tail.", "The rest of the states lies in shells that aren't named, such as most elements' outer s, or in no orbital, as between the atoms. Most metals' empty p shells aren't projected on, so their neighbours' counts and shares take in part of that weight.", "These states are calculated without spin–orbit coupling, which would split Hf 5d and Ir 5d."], "structure": {"cell": {"a": 3.233, "b": 4.433, "c": 15.149}, "sites": [["Hf", "2a", 0, 0, 0], ["Zr", "4j", 0.5, 0, 0.3252], ["Ir", "2c", 0.5, 0.5, 0], ["Ir", "4j", 0.5, 0, 0.1438]], "relaxed_in": "r²SCAN", "starting_structure": "a calculated one from the Alexandria database"}, "values": {"filled_shells": {"Hf 5d": {"electrons_per_atom": 3.0, "centre_eV": -3.53, "lower_mark_eV": -5.4, "upper_mark_eV": -0.7}, "Zr 4d": {"electrons_per_atom": 2.9, "centre_eV": -2.69, "lower_mark_eV": -4.9, "upper_mark_eV": -0.5}, "Ir 5d": {"electrons_per_atom": 8.0, "centre_eV": -3.15, "lower_mark_eV": -4.8, "upper_mark_eV": -1.5}}, "states_at_the_fermi_level_per_eV_per_atom": 0.3, "mean_states_per_eV_per_atom_in_ranges_from_the_fermi_level": {"−1.5 to 0 eV": 0.58, "−0.3 to 0 eV": 0.45, "0 to 0.3 eV": 0.3, "0 to 1.5 eV": 0.54}, "shares_at_the_fermi_level_percent": {"Zr 4d": 35, "Ir 5d": 25, "Hf 5d": 14, "the rest": 26}, "states_at_the_fermi_level_per_eV_per_atom_of_its_element": {"Hf 5d": 0.25, "Zr 4d": 0.32, "Ir 5d": 0.15}}, "ground_state": {"method": "r²SCAN", "program": "our DFT code", "energy_above_hull_meV_per_atom": 0, "magnetic_order": "none"}, "notes_on_the_results": {"notes": ["Within 1.5 eV of the Fermi level the density of states, per eV and atom and averaged over about 0.1 eV, is highest (1.02) at the lower end of that range. Within 1.5 eV of the Fermi level it is lowest (0.29) at +0.10 eV."]}, "run_times": {"this_property": ["Our DFT code, r²SCAN single point with density of states (6 atoms, 11×11×11 k-mesh, 21×21×21 k-mesh for the density of states): 49 s on 16 vCPUs (AMD EPYC)."]}}